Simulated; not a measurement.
{"formula": "ZnS", "space_group": "R3m", "property": "relaxed structure and formation energy", "method": {"name": "r²SCAN", "program": "dft", "known_error": "On compounds other than oxides and halides in our tests, it missed measured formation enthalpies by 0.06 eV per atom and volumes by 1.6% on average. Its competing phases and elements may have used one too. Put on one zero, their energies agreed within 0.13 meV per atom in nine of ten, but about one magnetic run in fifty ended in another state."}, "notes": ["A learned potential took the relaxation's first steps, and DFT finished it. No distortion of lower symmetry was looked for, except any that an order of spins or orbitals brings, so the crystal may be unstable against one.", "The hull is built from a list of measured and predicted phases of these elements, in the same method. Most of those were relaxed by a learned potential and then loosely by DFT, which in a few left the potential's cell as it was.", "A label such as Zn1 counts that element's sites, in the structure's order.", "The formation energy is relative to hcp Zn and orthorhombic S₈.", "The gap in r²SCAN is typically 20 to 30% too narrow, by our tests."], "structure": {"cell": {"a": 3.807, "c": 46.807}, "sites": [["Zn", "3a", 0, 0, 0], ["Zn", "3a", 0, 0, 0.1334], ["Zn", "3a", 0, 0, 0.2667], ["Zn", "3a", 0, 0, 0.4], ["Zn", "3a", 0, 0, 0.5335], ["S", "3a", 0, 0, 0.0499], ["S", "3a", 0, 0, 0.1834], ["S", "3a", 0, 0, 0.3166], ["S", "3a", 0, 0, 0.45], ["S", "3a", 0, 0, 0.5834]], "relaxed_in": "r²SCAN", "before_relaxation": {"source": "a measured one from the Crystallography Open Database", "space_group": "R3m", "cell": {"a": 3.83, "c": 46.88}, "sites": [["Zn", "3a", 0, 0, 0], ["Zn", "3a", 0, 0, 0.1333], ["Zn", "3a", 0, 0, 0.2667], ["Zn", "3a", 0, 0, 0.4], ["Zn", "3a", 0, 0, 0.5333], ["S", "3a", 0, 0, 0.05], ["S", "3a", 0, 0, 0.1833], ["S", "3a", 0, 0, 0.3167], ["S", "3a", 0, 0, 0.45], ["S", "3a", 0, 0, 0.5833]]}}, "values": {"formation_energy_eV_per_atom": -0.98, "energy_above_hull_meV_per_atom": 0, "cohesive_energy_eV_per_atom": 3.19, "band_gap_eV": 2.76, "gap_is_direct": true, "least_direct_gap_eV": 2.76, "density_g_per_cm3": 4.13, "volume_Å3_per_atom": 19.58, "magnetic_order": "none", "dimensions_of_bonding": 3, "is_polar": true, "nearest_neighbours_Å": {"Zn–S": 2.33}, "neighbours": {"Zn1, Zn2, Zn3, Zn4 and Zn5": "4 S at 2.33 to 2.34 Å [ZnS₄ tetrahedron]", "S1, S2, S3, S4 and S5": "4 Zn at 2.33 to 2.34 Å"}, "shortest_distances_of_other_pairs_Å": {"Zn–Zn": 3.81}, "lowest_mixture_of_other_formulas": [{"formula": "ZnS2", "space_group": "Pa-3", "share_of_atoms": 0.75, "formation_energy_eV_per_atom": -0.51, "structure_is_from": "the Materials Project"}, {"formula": "Zn", "share_of_atoms": 0.25}], "energy_above_that_mixture_meV_per_atom": -597}, "measured": ["Measured at an unlisted temperature: a = 3.830 Å and c = 46.880 Å (Frondel and Palache, Science, 1948; COD 9013410). The relaxed volume is 1.4% smaller. In the measured cell, the relaxed fractional coordinates put every atom within 0.01 Å of its measured place.", "Measured on ZnS (β, F-43m): band gap 3.6 eV (0 K).", "Measured on ZnS (sphalerite, F-43m): band gap 3.6 eV.", "Measured on ZnS (zincblende, F-43m): band gap 3.7 eV (300 K).", "Measured on ZnS (cubic, F-43m): band gap 3.68 eV (298 K).", "Measured on ZnS (phase not stated): band gap 3.54 eV (298 K).", "Measured on ZnS (zincblende, F-43m): band gap 3.85 eV (19 K, measured value quoted from literature).", "Measured on ZnS (phase not stated): cohesive energy 3.18 eV per atom (printed per chemical bond, four bonds per atom pair).", "Measured on ZnS (phase not stated): cohesive energy 3.16 eV per atom.", "Measured on ZnS (phase not stated): cohesive energy 3.18 eV per atom (bulk 3D crystal).", "Measured on ZnS (wurtzite, P63mc): density 4.11 g/cm³ (300 K).", "Measured on ZnS (phase not stated): density 4.09 g/cm³ (300 K).", "Measured on ZnS (α, hexagonal, P63mc): density 3.98 g/cm³.", "Measured on ZnS (phase not stated): formation enthalpy -206 kJ/mol (298 K).", "Measured on ZnS (β, F-43m): formation enthalpy -203 kJ/mol.", "Measured on ZnS (sphalerite, F-43m): formation enthalpy -202.9 kJ/mol (298 K).", "Measured: volume 19.85 Å³/atom (15-layer polytype, diffraction)."], "notes_on_the_results": {"notes": ["Through its 4 S, each Zn shares corners with 12 Zn (Zn–S–Zn 109 to 110°).", "Another structure of this formula, a measured one (COD 9000107) in space group F-43m, lies 2 meV per atom below the crystal, which counts as a tie, and has nearly the same volume.", "No moments survive from a start with parallel spins.", "The band gap is direct, at Γ."]}, "run_times": {"relaxation_and_ground_state": ["r²SCAN single point, 2 runs (10 atoms): 12 s (64 k-points, spin-polarised) and 12 s (200 k-points) on 4 vCPUs (AMD EPYC).", "r²SCAN relaxation (10 atoms, 64 k-points, 4 steps): 10 s on 4 vCPUs (AMD EPYC).", "r²SCAN single point with band energies, 2 runs (10 atoms, 64 k-points): 6 s (bands at 3 k-points) and 11 s (bands at 51 k-points) on 4 vCPUs (AMD EPYC).", "Together these used 3.4 vCPU-minutes."]}}